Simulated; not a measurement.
{"formula": "Rb4LiNp3O12", "space_group": "Im-3m", "property": "band gap", "method": {"name": "HSE06, without phonons or spin–orbit coupling", "program": "dft", "known_error": "We have no test on such magnets, and in our tests on four magnetic dioxides of actinides HSE06 missed the measured gap by 0.3 eV on average."}, "notes": ["Whether the gap is direct is left open, since the calculated cell is nearly 4 copies of a smaller one, whose bands it folds together.", "Spin–orbit coupling, which is left out, splits a partly filled f shell, and may change this gap markedly.", "The remaining notes are on the crystal's structure and ground state.", "A partly filled 5f shell has several states in r²SCAN, and a calculation can end in one that is up to 0.1 eV per atom above the lowest, with another gap and another ranking of the magnetic orders.", "The ground state's moments on neptunium are the spins alone, without the orbital moments that spin–orbit coupling brings. The real moments on neptunium, and their order, may be quite different, or they may vanish.", "r²SCAN puts the filled 5f levels of neptunium too high and the empty ones too low, so the real gap may be much wider than r²SCAN's, as it was by 1.5 to 2 eV in our tests of three dioxides.", "r²SCAN can choose the wrong magnetic order, or give one to a crystal that really has none."], "caution": "The crystal's structure or ground state is in some doubt; see the notes after the results.", "structure": {"cell": {"a": 8.61}, "sites": [["Rb", "8c", 0.25, 0.25, 0.25], ["Li", "2a", 0, 0, 0], ["Np", "6b", 0, 0.5, 0.5], ["O", "12d", 0.25, 0, 0.5], ["O", "12e", 0.282, 0, 0]], "relaxed_in": "r²SCAN", "starting_structure": "a calculated one from the Alexandria database"}, "values": {"band_gap_eV": 2.92, "gap_type": null, "least_direct_gap_eV": null, "band_gap_with_spin_orbit_eV": null}, "ground_state": {"method": "r²SCAN", "program": "dft", "energy_above_hull_meV_per_atom": 6, "band_gap_eV": 0.53, "band_gap_with_spin_orbit_eV": 0.37, "magnetic_order": "antiferromagnetic"}, "notes_on_the_results": {"notes": ["HSE06 with spin–orbit coupling isn't set up here for magnets. The change that the coupling makes in r²SCAN would leave a gap of 2.76 eV, but what it does to this partly filled shell there needn't hold in HSE06.", "The remaining notes are on the crystal's structure and ground state.", "A distortion to a lower symmetry shifts atoms by up to 0.06 Å, which is averaged out in the structure that is given."]}, "run_times": {"this_property": ["HSE06 single point with band energies, 2 runs (20 atoms, 3×3×3 k-mesh, bands at 5 k-points, spin-polarised): 3.1 to 5.3 min each on 16 vCPUs.", "PBEsol+U single point, 2 runs (20 atoms, 2×2×2 k-mesh, spin-polarised): 20 to 24 s each on 4 vCPUs (Intel Xeon).", "PBEsol+U search for the lowest filling of the orbitals (20 atoms, 2×2×2 k-mesh, spin-polarised, light settings): 1.7 min on 4 vCPUs (Intel Xeon).", "Together these used 2.4 vCPU-hours."]}}